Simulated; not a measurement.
{"step": "RuCl2(CO)3* → RuCl2(CO)2* + CO*", "covered_by": "N(CH3)2*, 3 in the cell, or 3.1 a nm²", "face": "CsCl-type RuSi(110)", "about": "Part of a network of reactions for the thermal atomic layer deposition of RuSi on itself. The slab was cut from the crystal at rev-vdW-DF2's lattice (a = 2.931 Å), and is 6.3 Å thick, with its lowest 50% of atoms held and Ru and Si outermost. In rev-vdW-DF2 it had the lowest surface energy of 8 endings of 5 low-index faces that aren't polar, each in its smallest cell, at chemical potentials midway between those of the film's equilibria with its two neighbouring solids. In rev-vdW-DF2's tests of this slab with Cl, CO and an adatom, a finer k-mesh than the energies' moved an energy of adsorption by up to 0.03 eV (1.5%), a wider cell (where the site was the same) by 0.02 eV (1.1%), and more held layers by 0.04 eV (2.2%), where the percentages are of those energies' mean size. The film is taken to be this form of the crystal, though it may grow in another, or be amorphous.", "method": "Plane-wave PAW DFT in our DFT code. rev-vdW-DF2 made the structures and vibrations, from starts that learned potentials proposed, and r²SCAN+rVV10, optB88-vdW and RPBE are single points on those structures. optB88-vdW is close kin to rev-vdW-DF2, so their agreement shows little. RPBE has no dispersion, so it binds large fragments too weakly, to the slab and to each other. A star marks what is adsorbed. Energies are electronic, with no zero-point energy unless they say so. PET-MAD ran with D3 dispersion. The slab is Ru32Si32, with its lowest 32 atoms held, in a cell of 0.97 nm² by 25 Å, with a dipole correction. Its k-mesh is 2×2 shifted for structures and 3×3 for energies, which are extrapolated from a Gaussian smearing of 0.2 eV. Each energy had a search for lower electronic states. rev-vdW-DF2's also tested for a magnet, and the other methods have spin only where it found one. In a bond or a structure the slab's atoms are marked (s) and the layer's (l), and z is from the slab's highest atom under the layer alone. Atoms count as bonded within 1.22 times the sum of their covalent radii plus 0.1 Å, and hollows of different stacking aren't told apart. Wavenumbers are with the slab held still, so by the reduced mass the stretch of a bond to one of its atoms is too low, by up to about half where that atom is much the lighter. The layer is held still too, so the stretch of a heavy atom's bond to one of its light atoms can be several times too low. The layer's copies are spectators, and whatever the equation names is added to them. Every structure has that same count, which stay whole on the slab but are arranged anew, and its energy is taken against the layer alone, as its own search arranged it, which needn't be the lowest way. What is added can squeeze the spectators into the rest of a small cell, which can cost more than on a wide face at this coverage. Only a metal atom that is added, bare or in a complex, may bond to spectators, and not if one of its ligands is their like. Any other bond to one counts as another species, and so as another step. Whether such a layer would form, or last at a process's temperature, isn't tested here. Each reactant and product is at its lowest found, in a cell of its own with the whole layer. But RuCl2(CO)3* was sought by landing the free molecule, so a lower form may lie behind a barrier. A path may pass through such a form, and the values still count from the given one.", "the_layer_alone_in_rev-vdW-DF2": {"copies_by_their_bonds": {"N to 1 Ru and 1 Si": 3}}, "search": "The learned potential PET-MAD began 18 scans and 40 guesses with the bonds half made, tried tops in 80 further arrangements of the spectators, and refined the lowest. DFT tried 2 of its lowest paths, and a lower one may exist. Moves between sites, of the spectators too, are taken to be faster than the step.", "known_errors": ["Against 15 barriers of small molecules on Ru, Rh, Ir and NiAl, derived from measurements (three are those of functionals that match molecular beams, one of them RPBE), the mean absolute error was 0.41 eV (46% of the mean size) in rev-vdW-DF2, 0.50 (55%) in r²SCAN+rVV10, 0.35 (39%) in optB88-vdW and 0.16 (18%) in RPBE. On average rev-vdW-DF2 put the 7 from the gas 0.56 eV (77%) too low, the 5 splittings on the surface 0.29 eV (31%) too low and the 3 recombinations 0.28 eV (22%) too high. In rev-vdW-DF2, 29 differences between them of over 0.2 eV (0.87 on average) were 58% off, and 86% had the right sign. So rev-vdW-DF2 missed our pass mark (0.2 eV and 25%, with differences under 50% off and 85% right in sign). RPBE met it. Trends between faces are barely tested. No measured case had a halogen, a precursor or a large ligand, or was on Mo or a silicide.", "In all 26 whole reactions that were checked against tabulated enthalpies (of metal halides, carbonyls and RuO₄), all four methods put the way from the gaseous precursor to the film too far uphill, by a mean 1.6 to 1.9 eV a molecule (47% to 57% of the mean size). Their spread doesn't show this error, and how it's shared among the steps is unknown.", "That check is of clean faces. Among spectators only two values were checked, water's binding among O on Ru and CO's barrier to burning among O on Rh (with 0.44 of a layer, against the measured 0.5), and the mean absolute error was 0.18 eV (20% of the mean size) in rev-vdW-DF2, 0.33 (37%) in r²SCAN+rVV10, 0.18 (21%) in optB88-vdW and 0.27 (30%) in RPBE. These are too few for a pass.", "A lower arrangement may exist. A fragment that is no step's reactant has seldom had such a start.", "Of 161 random states and tops on covered faces, a search twice as long from another seed found one lower by over 0.1 eV for 29 (18%), by 1.12 eV at most, and only a higher one for 25. It found one for 1 of the 2 that had none.", "In 14 random cases with no spin in the narrower cells, VASP's r²SCAN+rVV10 gave the saddles' heights over their two ends within 0.008 eV of this program's on average (1.0% of their mean size), and 0.04 eV at worst."], "outcome": "The top is a saddle that was converged on DFT's forces, with a negative curvature along its mode. DFT relaxations from its two sides gave the structures before and after it. Those could stop at 0.05 eV/Å, so either may be a shelf and no true minimum.", "top_above_the_reactants_eV": {"covered": {"rev-vdW-DF2": 0.67, "r²SCAN+rVV10": 0.73, "optB88-vdW": 0.5, "RPBE": 0.43, "range": "0.30 eV, 52% of their mean size (0.23 eV without RPBE)"}, "clean": {"rev-vdW-DF2": 0.51, "r²SCAN+rVV10": 0.48, "optB88-vdW": 0.44, "RPBE": 0.35}}, "top_above_the_free_molecule_eV": {"covered": {"rev-vdW-DF2": -2.47, "r²SCAN+rVV10": -2.75, "optB88-vdW": -2.74, "RPBE": 0.23, "range": "2.98 eV, 146% of their mean size (0.28 eV without RPBE)", "signs": "differ, but only by RPBE's"}, "clean": {"rev-vdW-DF2": -2.65, "r²SCAN+rVV10": -2.89, "optB88-vdW": -2.65, "RPBE": -0.83}}, "rise_of_the_top_from_the_clean_face_eV": {"rev-vdW-DF2": 0.18, "r²SCAN+rVV10": 0.15, "optB88-vdW": -0.08, "RPBE": 1.06, "range": "1.14 eV, 310% of their mean size (0.26 eV without RPBE)", "signs": "differ"}, "entrance": "PET-MAD pressed the molecule through the layer onto the slab and lifted it off in several ways, and DFT relaxed only the highest point of the lowest one or two, with the height of its centre held and springs that keep its bonds from stretching far, which can raise it. A point whose layer then moved by over 0.8 Å is passed over, so the easiest way in may be lower. It lay 4.8 Å from the slab, and at -0.72 eV against the free molecule in rev-vdW-DF2. So no clear barrier over the gas was seen, but the potential may hide one further in. The layer moved by up to 0.4 Å in that relaxation, so a point further in may lie higher.", "rates": {"about": "By transition-state theory, at kT/h over the highest in free energy of the top and the two sides, with no tunnelling, diffusion or count of equivalent paths. Where two fragments meet, a constant is per site, and is to be multiplied by both coverages. The adsorbate's atoms vibrate harmonically on a rigid slab, with imaginary modes and those under 50 cm⁻¹ raised to that, which understates the entropy of what is loosely bound. They leave out the layer's own vibrations and the entropy of its arrangements. The products apart have no energy here, so no rise to them is counted.", "°C": [200, 300, 400], "forward": {"rev-vdW-DF2_zero_point_change_to_the_top_eV": 0.0, "rev-vdW-DF2_prefactor_over_the_top_at_300_°C_per_s": "2.8e+12", "log10_rate_constant_per_s": {"rev-vdW-DF2": [5.3, 6.6, 7.5], "r²SCAN+rVV10": [4.7, 6.1, 7.0], "optB88-vdW": [7.1, 8.1, 8.7], "RPBE": [7.9, 8.7, 9.3], "range": [3.2, 2.6, 2.3], "range_without_RPBE": [2.4, 2.0, 1.7]}}, "from_the_gas": {"about": "Of an ideal gas that is trapped at every collision, and then either leaves or takes this step, on 15 sites a nm². It assumes a free way to where the path begins, which may be a ready hole in the layer, so the real chance may be orders of magnitude lower.", "collisions_per_site_and_s_at_10_Pa": [5000.0, 4600.0, 4200.0], "log10_chance_per_collision_if_the_way_in_is_free": {"rev-vdW-DF2": [0.0, 0.0, 0.0], "r²SCAN+rVV10": [0.0, 0.0, 0.0], "optB88-vdW": [0.0, 0.0, 0.0], "RPBE": [-10.6, -10.1, -9.7], "range": [10.6, 10.1, 9.7], "range_without_RPBE": [0.0, 0.0, 0.0]}}}, "in_rev-vdW-DF2": {"apart": {"RuCl2(CO)3*": "Ru to 2 Ru and 1 Si; C to 1 Ru (×2); Cl to 1 Ru (×2)"}, "along_the_path": {"before": {"eV_against_the_top_on_the_structures_mesh": -0.66, "parting_Ru1–C6_Å": 2.0, "bonded": "Ru to 2 Ru and 1 Si; C to 1 Ru (×2); Cl to 1 Ru (×2)"}, "top": {"eV_against_the_top_on_the_structures_mesh": 0.0, "parting_Ru1–C6_Å": 2.85, "bonded": "Ru to 1 Ru and 1 Si; C to 1 Ru (×2); Cl to 1 Ru (×2)"}, "after": {"eV_against_the_top_on_the_structures_mesh": -0.68, "parting_Ru1–C6_Å": 3.6, "bonded": "Ru to 2 Ru and 2 Si; C to 1 Ru (×2); Cl to 1 Ru (×2)"}}, "at_the_top": {"bonds_to_the_slab_Å": {"Ru1–Si(s)": [2.39], "Ru1–Ru(s)": [2.9], "C2–Ru(s)": [2.12], "C6–Ru(s)": [1.88], "Cl8–Ru(s)": [2.48], "Cl9–Ru(s)": [2.47]}, "own_bonds_Å": {"Ru1–C2": 1.97, "C2–O3": 1.19, "Ru1–C4": 1.89, "C4–O5": 1.15, "C6–O7": 1.17, "Ru1–Cl8": 2.38, "Ru1–Cl9": 2.56}, "bader_charge_e": -1.31, "bader_charges_e": {"Ru1": 0.55, "C2": 0.7, "O3": -1.14, "C4": 0.96, "O5": -1.1, "C6": 0.83, "O7": -1.14, "Cl8": -0.45, "Cl9": -0.51}, "work_function_eV": {"the_layer_alone": 3.39, "with_it": 4.56}, "wavenumbers_cm-1": "0 55 80 103 117 130 150 158 171 184 193 213 221 230 295 380 411 420 424 439 454 461 479 533 1708 1890 1983", "to_the_nearest_spectators_Å": ["O3–H(l) 2.29", "Cl9–H(l) 2.51", "Cl9–C(l) 3.03"], "structure_Å": "Ru1 0.00 0.00 1.66; C2 -0.52 1.90 1.69; O3 -0.67 2.75 2.52; C4 -0.62 -0.01 3.45; O5 -0.99 0.01 4.54; C6 -2.67 -1.00 1.62; O7 -2.93 -1.34 2.70; Cl8 2.33 -0.12 2.14; Cl9 0.09 -2.55 1.81; Si(s) -0.06 -0.67 -0.63; Ru(s) -0.91 1.84 -0.39; Ru(s) -2.53 -0.69 -0.23; Ru(s) 2.43 -0.47 -0.31; Ru(s) 0.96 -3.06 -0.45; H(l) -2.95 3.03 2.42; H(l) -2.02 -3.77 2.43; C(l) 2.46 -3.96 3.05"}}, "notes": ["Past the top further bonds part, to give RuCl(CO)2* + CO* + Cl*, so the path doesn't end at the equation's products."], "doubts": ["Some of these results are doubtful; see the notes after them."], "notes_on_the_results": {"doubts": ["RuCl2(CO)3*, with the layer, moves an atom of the slab by about 0.9 Å, so it doesn't simply lie on the face as that was cut.", "The top, with the layer, moves an atom of the slab by about 0.87 Å, so it doesn't simply lie on the face as that was cut."]}, "run_times": ["a search for a fragment's layers with the learned potential PET-MAD (136 atoms): 4,438 s on 16 vCPUs (AMD EPYC).", "anneals by molecular dynamics, and relaxations with a learned potential, and not DFT (91 atoms): 113 s on one shared H100.", "relaxations with a learned potential, and not DFT (91 atoms): 1 s on one shared H100.", "rev-vdW-DF2 relaxation of a slab in our DFT code, 5 runs (91 atoms): 64 to 160 s each on 16 vCPUs (AMD EPYC, Intel Xeon).", "rev-vdW-DF2 single point on a slab in our DFT code, with a search for lower electronic states, 3 runs (91 to 100 atoms): 26 to 367 s each on 16 vCPUs (AMD EPYC, Intel Xeon).", "a search for a fragment's poses with the learned potential PET-MAD (73 atoms): 981 s on 16 vCPUs (AMD EPYC).", "a search for a step's saddles with the learned potential PET-MAD, 2 runs (73 to 100 atoms): 1,391 to 2,078 s each on 16 vCPUs (AMD EPYC).", "a search for a fragment's poses among spectators with the learned potential PET-MAD (100 atoms): 931 s on 16 vCPUs (AMD EPYC).", "rev-vdW-DF2 search for a saddle and its ends in our DFT code, with the learned potential PET-MAD choosing the steps (100 atoms): 1,394 s on 16 vCPUs (Intel Xeon).", "r²SCAN+rVV10 single point on a slab in our DFT code, with a search for lower electronic states, 2 runs (91 to 100 atoms): 83 to 146 s each on 16 vCPUs (AMD EPYC).", "optB88-vdW single point on a slab in our DFT code, with a search for lower electronic states, 2 runs (91 to 100 atoms): 48 to 125 s each on 16 vCPUs (AMD EPYC, Intel Xeon).", "RPBE single point on a slab in our DFT code, with a search for lower electronic states, 2 runs (91 to 100 atoms): 36 to 42 s each on 16 vCPUs (AMD EPYC, Intel Xeon).", "rev-vdW-DF2 force constants of an adsorbate by finite differences in our DFT code, 2 runs (100 atoms): 665 to 814 s each on 16 vCPUs (Intel Xeon)."]}